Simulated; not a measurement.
{"material": "amorphous Hf₇₉Zr₁₄Ta₇ oxide", "family": "amorphous high-κ oxides", "design": {"base": "Hf", "second": "Zr", "second_percent": 14, "third": "Ta", "third_percent": 7, "fourth": null, "fourth_percent": 0, "nitrogen": 0}, "nominal_atomic_percent": {"Hf": 26.03, "O": 67.05, "Ta": 2.31, "Zr": 4.61}, "method": "The learned potential PET-MAD-S 1.6 cooled 6 melts of about 100 atoms (starting temperature 4100 to 4500 K) at 91 to 99 K/ps, with its pressure corrected to DFT's, to 45% of their starting temperature, and then to 300 K in a few ps. r²SCAN+rVV10 then relaxed each glass's atoms and volume at 0 K. Springs kept the hot anions from pairing. So fast a quench leaves more disorder than a real glass has, and the composition may really crystallise or unmix. VASP then calculated the cells in r²SCAN+rVV10 at one k-point, without spin. A cell counts as relaxed if no force is over 0.15 eV/Å. A learned potential proposes how the ions follow a strain or a field, and directions in which it slides are pinned. That can leave one cell's modulus a fifth too high. The moduli are Voigt's averages, an upper bound. Neighbours are counted within 1.32 times the cation's usual distance to its three nearest anions, and their means are over the cations. The mean bond length averages each kind of bond's median. The formation energy is from the elements' crystals and molecules, whose runs had their own cutoff and k-meshes, with no correction. The electrons' responses are plain r²SCAN's. The spectrum is of independent electrons on a finer mesh, with the empty bands raised by HSE06's shift. Tauc's line is fitted where α is 30,000 to 200,000 per cm, and no gap is given where it ends well below the cells' lowest transitions. The index is at 633 nm, from ε∞ in a finite field, with that spectrum's dispersion.", "check_against_measurements": {"summary": "Against measurements on dense films and bulk glasses of oxides and oxynitrides, this method's mean error, and its root-mean-square error in a change, were: density 1% low and 5% (45 cases); Young's modulus 18% low and 21% (29 cases); index 1% high and 3% (34 cases); dielectric constant κ 3% low and 37% (76 cases); Tauc gap 13% low and 23% (31 cases, and 1 with no value). Over amorphous materials of all sorts, they were 1% high and 2% for 50 bond lengths, and 1% high and 13% for 53 coordination numbers. No formation energy or thermal conductivity was compared.", "properties": {"density": {"bar": "met", "least_change_taken_as_resolved": "12%"}, "Young's modulus": {"bar": "missed, with an error in a change of 21% (23% among films), against a bar of 11% and 64% for predicting no change", "least_change_taken_as_resolved": "26%"}, "refractive index": {"bar": "missed, with an error in a change of 4.1% among films, against a bar of 3.5% and 19% for predicting no change", "least_change_taken_as_resolved": "7%"}, "dielectric constant κ": {"bar": "missed, with an error in a change of 37% (45% among films), against a bar of 15% and 90% for predicting no change", "least_change_taken_as_resolved": "57%"}, "Tauc gap": {"bar": "missed, with an error in a change of 23%, against a bar of 9% and 39% for predicting no change", "least_change_taken_as_resolved": "26%"}, "mean bond length": {"bar": "missed, with an error in a change of 2.7% among films, against a bar of 2% and 22% for predicting no change", "least_change_taken_as_resolved": "4%"}, "mean coordination number": {"bar": "missed, with an error in a change of 13% (15% among films), against a bar of 10% and 69% for predicting no change", "least_change_taken_as_resolved": "17%"}}}, "density_g_per_cm3": {"mean": 8.911, "standard_error": 0.079, "cells": 6}, "youngs_modulus_gpa": {"mean": 148.403, "standard_error": 8.779, "cells": 6}, "refractive_index": {"mean": 2.127, "standard_error": 0.011, "cells": 4}, "static_dielectric_constant": {"mean": 19.612, "standard_error": 0.754, "cells": 4}, "tauc_gap_ev": {"mean": 5.234, "standard_error": 0.056, "cells": 4}, "mean_coordination": {"mean": 6.503, "standard_error": 0.048, "cells": 6}, "mean_bond_length_angstrom": {"mean": 2.108, "standard_error": 0.002, "cells": 6}, "formation_energy_ev_per_atom": {"mean": -3.666, "standard_error": 0.012, "cells": 6}, "reuss_lower_bound_on_youngs_modulus_gpa": 124.966, "neighbours": {"Hf": {"O": {"number": 6.542, "median_distance_angstrom": 2.11}}, "O": {"Hf": {"number": 2.529, "median_distance_angstrom": 2.11}, "Ta": {"number": 0.209, "median_distance_angstrom": 1.994}, "Zr": {"number": 0.456, "median_distance_angstrom": 2.151}}, "Ta": {"O": {"number": 6.0, "median_distance_angstrom": 1.994}}, "Zr": {"O": {"number": 6.536, "median_distance_angstrom": 2.151}}}, "spectrum": {"note": "Near and below the gap it includes the defect states that so fast a quench leaves.", "photon_energy_ev": [4.2, 4.7, 5.2, 5.7, 6.2, 6.7, 7.2, 7.7, 8.2], "epsilon_2": [0.0, 0.002, 0.063, 0.342, 1.264, 2.658, 3.944, 4.981, 5.483]}, "notes_on_the_results": {"remarks": ["HSE06's highest filled and lowest empty levels at Γ, which may be a defect's, lie 4.79, 5.04, 4.44, 5.27 eV apart in the cells. It puts the six levels on each side of the gap 1.11 eV further apart, on average, than r²SCAN does.", "Tauc's line is fitted to the cells' mean r²SCAN spectrum of independent electrons, raised by that much, where α is 30,000 to 200,000 cm⁻¹. α first reaches 10,000 cm⁻¹ at 5.35 eV and 100,000 cm⁻¹ at 6.05 eV.", "The cells' own indices are 2.118, 2.107, 2.156, 2.126, and those cells' mean density is 8.951 g/cm³."]}, "run_times": ["melt and quench on the learned potential PET-MAD-S 1.6 (with VASP's single points, to correct its pressure), 6 runs (97 to 101 atoms): 7,517 to 10,479 s each on 4 vCPUs (AMD EPYC).", "r²SCAN+rVV10 relaxation in VASP, 6 runs (97 to 101 atoms): 245 to 722 s each on 16 vCPUs (AMD EPYC, Intel Xeon).", "r²SCAN response to a field in VASP, 4 runs (97 to 100 atoms): 1,256 to 1,735 s each on 16 vCPUs (AMD EPYC, Intel Xeon).", "r²SCAN+rVV10 force constants in VASP, 4 runs (97 to 100 atoms): 619 to 984 s each on 16 vCPUs (AMD EPYC, Intel Xeon).", "r²SCAN+rVV10 elastic constants in VASP, 6 runs (97 to 101 atoms): 954 to 3,969 s each on 16 vCPUs (AMD EPYC).", "HSE06 levels in VASP, 4 runs (97 to 100 atoms): 184 to 336 s each on 16 vCPUs (AMD EPYC, Intel Xeon).", "r²SCAN optical spectrum in VASP, 4 runs (97 to 100 atoms): 634 to 1,009 s each on 16 vCPUs (AMD EPYC, Intel Xeon)."]}